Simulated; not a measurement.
{"formula": "InCr2VO6", "space_group": "R3", "property": "band gap", "method": {"name": "HSE06, without phonons or spin–orbit coupling", "program": "dft", "known_error": "In our tests on 44 magnetic insulators of 3d metals, HSE06 missed the measured gap, mostly an edge of absorption, by 0.7 eV on average, and was usually too wide."}, "notes": ["Whether the gap is direct is judged in the zone of the magnetic cell, which is twice as large as the crystal's primitive cell and folds its bands.", "Excitations within a partly filled d shell can absorb light far below this gap.", "HSE06 with spin–orbit coupling isn't set up here for magnets.", "Spin–orbit coupling, which is left out, may change this gap.", "The remaining notes are on the crystal's structure and ground state.", "r²SCAN+U can choose the wrong magnetic order, or give one to a crystal that really has none."], "values": {"band_gap_eV": 3.22, "gap_type": "indirect", "least_direct_gap_eV": 3.26, "band_gap_with_spin_orbit_eV": null, "sizes_of_the_largest_moments_within_atomic_spheres_μB": {"Cr": 2.46, "V": 1.55}}, "structure": {"cell": {"a": 5.143, "c": 13.78}, "sites": [["In", "3a", 0, 0, 0], ["Cr", "3a", 0, 0, 0.2084], ["Cr", "3a", 0, 0, 0.7143], ["V", "3a", 0, 0, 0.5104], ["O", "9b", 0.0306, 0.3488, 0.7843], ["O", "9b", 0.0584, 0.6983, 0.2796]], "relaxed_in": "r²SCAN+U (U = 1 eV on Cr and 1 eV on V)", "starting_structure": "a calculated one from the Alexandria database"}, "ground_state": {"method": "r²SCAN+U", "program": "dft", "energy_above_hull_meV_per_atom": 40, "band_gap_eV": 1.7, "magnetic_order": "antiferromagnetic"}, "run_times": {"this_property": ["HSE06 single point with band energies (20 atoms, 32 k-points, bands at 2 k-points, spin-polarised): 65 s on 16 vCPUs (AMD EPYC)."]}}